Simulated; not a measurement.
{"subject": "GaN with Sb on 2.78% of the N sites (1.2×10²¹ cm⁻³)", "series": ["Dopants on 2.78% of the N sites of GaN (1.2×10²¹ cm⁻³)", "Sb on N in GaN"], "host": {"name": "GaN", "space_group": "P6_3mc", "conventional_vectors_ang": {"a": [1.592, 2.757, 0.0], "b": [1.592, -2.757, 0.0], "c": [0.0, 0.0, -5.184]}, "about": "Its lattice was relaxed beforehand in our DFT code, with r²SCAN.", "conduction_edge_at": "Γ", "valence_edge_at": "Γ"}, "cell": {"about": "One neutral dopant in a periodic cell with the undoped lattice, so the dopants form an ordered array, all of them substitutional, with no pairs, clusters or compensating defects. It doesn't show whether so much can be dissolved, or how much of it would be active in a real sample. In particular, one neutral dopant can't form a negative DX centre by taking another's electron.", "formula": "Ga36N35Sb", "nearest_dopants_apart_ang": 9.6, "vectors_ang": [[4.776, -8.272, 0.0], [-4.776, -8.272, 0.0], [0.0, 0.0, -10.369]]}, "structure": {"method": "r²SCAN in VASP 6.6.1 (our patched build), on a k-mesh of 3×3×3, through Γ, with our own optimiser. PBEsol first relaxed 6 starts with no symmetry in a cell of 72 atoms: the dopant on its site, with its neighbours moved out or in, with a bond broken in either of two ways, and shaken. r²SCAN then relaxed the lowest few there, each with the symmetry that it nearly had, and the best once more with no symmetry and a bond stretched. A form with less symmetry is taken only if it's lower by about 0.03 eV. In r²SCAN, a dopant whose valence differs from the replaced atom's began with a moment, and unless one is given lost it, or was lower without it. A hybrid's own relaxation, which wasn't run, might trap a carrier that this leaves free.", "site": "N site, beside 4 Ga", "point_group": "3m", "keeps_the_site's_symmetry": true, "dopant's_move_ang": 0.09, "bonds_ang": ["Ga 2.345", "Ga 2.345", "Ga 2.345", "Ga 2.369"], "the_replaced_atom's_bonds_ang": ["Ga 1.946", "Ga 1.946", "Ga 1.946", "Ga 1.954"], "atoms_near_the_dopant_ang": ["Sb 0.000 0.000 0.000", "Ga 0.000 2.170 0.890", "Ga -1.879 -1.085 0.890", "Ga 1.879 -1.085 0.890", "Ga 0.000 0.000 -2.369", "N -1.628 -2.820 0.088", "N 1.628 2.820 0.088", "N 1.628 -2.820 0.088", "N 3.256 0.000 0.088", "N -1.628 2.820 0.088", "N -3.256 0.000 0.088", "N 0.000 1.918 -2.644", "N -1.661 -0.959 -2.644", "N 1.661 -0.959 -2.644", "Ga 0.000 0.000 3.275", "N 0.000 1.907 2.806", "N -1.652 -0.954 2.806", "N 1.652 -0.954 2.806", "Ga -1.598 -2.742 -1.866", "Ga 1.576 2.755 -1.866", "Ga 1.598 -2.742 -1.866", "Ga 3.174 -0.013 -1.866", "Ga -1.576 2.755 -1.866", "Ga -3.174 -0.013 -1.866", "Ga 0.000 -3.672 0.728", "Ga 3.180 1.836 0.728", "Ga -3.180 1.836 0.728"]}, "lattice_strain": {"method": "r²SCAN in VASP 6.6.1 (our patched build): the doped cell's stress, less the undoped cell's and corrected for the plane waves' cutoff and the forces left on its atoms, over the host's stiffness. This is the strain that would free the cell, to first order, averaged over the dopant's orientations. It includes the free carriers' own effect. The bands below are at the undoped lattice, and the gap's further change is the undoped host's under this strain, in r²SCAN.", "known_error": "Against measured lattices, for 17 dopants in Si, Ge, diamond, GaAs, GaSb and two oxides, the median error in the strain over the dopants' density was 0.25 Å³, or 9%, with every sign right, which passed our check. In those oxides, Nb's in SrTiO₃ was 1% too large, and Sn's in In₂O₃ 37% too small. It has no layered host.", "mean_linear_strain_percent": 1.0, "by_axis_percent": {"across c": 0.981, "along c": 1.038}, "linear_strain_over_the_dopants'_density_ang3": 8.19, "gap's_further_change_eV": -0.209}, "bands": {"method": "Each method is a self-consistent run in VASP 6.6.1 (our patched build) on the structure above, with a Gaussian smearing of 0.08 eV and no spin–orbit coupling. Our own script unfolds its orbitals by projecting them on the host's Bloch states. A doped cell's band edge is where most of the weight of the host's edge state has gone, so the dopant's own states may lie in the gap beyond it. Where the dopant splits degenerate states, an edge or valley is the mean of those that fold onto one k-point of the cell. Changes are from the same cell with no dopant, and an edge's own shift is against the mean potential at the cores of the host's atoms beyond the dopant's neighbours. A share on an atom is that of the weight within all the atoms' spheres. Carriers count as free where over half of their orbital (or 35%, if that gives a whole number of them) lies on the host's few states nearest the edge, or nearly all on its nearest dozen, and the edge itself holds some. Two filled orbitals that share one such state evenly count as one. The plane waves reach 430 eV, with the PAW files Ga_d_GW, N_GW and Sb_GW. The array folds host states near the conduction edge onto each other, and the dopant's self-consistent potential mixes them. The scattering potential is the root-mean-square matrix element between those that first become nearly level, about 1.21 eV from the edge and 0.61 Å⁻¹ apart, times the cell's volume. Where a second band is nearly level at the same wavevector, the mean includes the element with it too, which may be zero by symmetry. In the Born approximation the rate of scattering between them goes as its square. It isn't a mobility, and says nothing of scattering between other states. It's left out where the dopant mixes them strongly with further levels. Levels are from the doped cell's valence edge, and their ranges are over the k-points that were run. The dopant's own are the states with over a quarter of their weight on it, within the energies that were looked at.", "known_error": "For 11 isovalent dopants in tetrahedral hosts and In₂O₃, HSE06's change of gap, with the lattice free, always had the measured sign, and a median error of 0.02 eV, or 18% (15 to 34% in the meta-GGAs). It missed our check on the differences between one host's dopants. In our tests on F in ZnO and Al in Si, a cutoff of 620 eV with finer grids moved the meta-GGAs' change of gap, Fermi level and mass by at most 1%. For Al in 54 atoms of Si, a finer k-mesh moved HSE06's by 3%, 1% and under 1%. The array's shape matters. For 147 dopants in two shapes of cell, scaled to one concentration, r²SCAN's change of gap differed by a median of 0.012 eV (28% of it), and for one in ten by over 0.04 eV, or more than its own size. ", "HSE06, a screened hybrid": {"k_mesh": "2×2×2, shifted off Γ", "spin": "It was run without spin.", "outcome": "It gives no free carriers.", "undoped_gap_eV": 3.199, "gap_change_eV": 0.192, "conduction_edge": {"shift_eV": 0.034, "weight_kept_percent": 92, "on_the_dopant_percent": 1.0}, "valence_edge": {"shift_eV": -0.158, "weight_kept_percent": 78, "on_the_dopant_percent": 1.6, "split_between": [{"shift_eV": -0.158, "weight_percent": 78}, {"shift_eV": 1.279, "weight_percent": 15}]}, "gap_between_the_cell's_filled_and_empty_bands_at_the_k_points_run_eV": 1.953, "conduction_band_at_the_level_that_one_electron_for_each_dopant_would_reach": {"slope_over_the_undoped_band's": 0.98, "with_only_the_seven_nearest_put_down_to_the_array": 0.97, "with_the_array's_own_slowing": 0.93, "weight_kept_percent": 88, "on_the_dopant_percent": 0.9, "mostly_in_its_shell": "p", "on_the_replaced_atom_when_undoped_percent": 1.8}, "scattering_potential_for_electrons_eV_ang3": 70.0, "impurity_bands_in_the_gap": [{"range_at_its_few_k_points_eV": [0.54, 0.81], "on_the_dopant_percent": 42, "on_its_neighbours_percent": 20, "can_hold_electrons": 2}, {"range_at_its_few_k_points_eV": [0.85, 1.44], "on_the_dopant_percent": 39, "on_its_neighbours_percent": 17, "can_hold_electrons": 2}, {"range_at_its_few_k_points_eV": [1.14, 1.44], "on_the_dopant_percent": 39, "on_its_neighbours_percent": 17, "can_hold_electrons": 2}], "dopant's_own_levels": [{"shell": "p", "range_at_its_few_k_points_eV": [0.54, 0.85], "on_the_dopant_percent": 41}, {"shell": "p", "range_at_its_few_k_points_eV": [1.24, 1.44], "on_the_dopant_percent": 39}], "energies_looked_at_eV": [-1.2, 6.9], "notes": ["The cell's own gap is narrower than that between these edges, since other states lie between them.", "Its k-mesh is too coarse to give a wide band's mean level or filling, and may part one such band into several entries."]}, "r²SCAN, a meta-GGA": {"k_mesh": "4×4×4, shifted off Γ", "spin": "It was run without spin.", "outcome": "It gives no free carriers.", "undoped_gap_eV": 2.327, "gap_change_eV": 0.197, "conduction_edge": {"shift_eV": 0.043, "weight_kept_percent": 92, "on_the_dopant_percent": 0.9}, "valence_edge": {"shift_eV": -0.154, "weight_kept_percent": 76, "on_the_dopant_percent": 1.7, "split_between": [{"shift_eV": -0.154, "weight_percent": 76}, {"shift_eV": 1.137, "weight_percent": 17}]}, "gap_between_the_cell's_filled_and_empty_bands_at_the_k_points_run_eV": 1.233, "conduction_band_at_the_level_that_one_electron_for_each_dopant_would_reach": {"slope_over_the_undoped_band's": 0.98, "with_only_the_seven_nearest_put_down_to_the_array": 0.97, "with_the_array's_own_slowing": 0.94, "weight_kept_percent": 89, "on_the_dopant_percent": 1.0, "mostly_in_its_shell": "p", "on_the_replaced_atom_when_undoped_percent": 1.8}, "scattering_potential_for_electrons_eV_ang3": 60.0, "impurity_bands_in_the_gap": [{"mean_eV": 0.69, "range_eV": [0.37, 1.29], "filled_percent": 100, "on_the_dopant_percent": 37, "on_its_neighbours_percent": 18, "can_hold_electrons": 4}, {"mean_eV": 1.09, "range_eV": [0.96, 1.29], "filled_percent": 100, "on_the_dopant_percent": 37, "on_its_neighbours_percent": 17, "can_hold_electrons": 2}], "dopant's_own_levels": [{"shell": "p", "lies": "in the gap", "mean_eV": 0.82, "range_eV": [0.37, 1.29], "filled_percent": 100, "on_the_dopant_percent": 37}], "energies_looked_at_eV": [-1.2, 6.0], "notes": ["The cell's own gap is narrower than that between these edges, since other states lie between them."]}, "TASK, a meta-GGA made for band gaps": {"k_mesh": "4×4×4, shifted off Γ", "spin": "It was run without spin.", "outcome": "It gives no free carriers.", "undoped_gap_eV": 2.987, "gap_change_eV": 0.182, "conduction_edge": {"shift_eV": 0.024, "weight_kept_percent": 92, "on_the_dopant_percent": 0.9}, "valence_edge": {"shift_eV": -0.158, "weight_kept_percent": 76, "on_the_dopant_percent": 1.7, "split_between": [{"shift_eV": -0.158, "weight_percent": 76}, {"shift_eV": 1.203, "weight_percent": 17}]}, "gap_between_the_cell's_filled_and_empty_bands_at_the_k_points_run_eV": 1.807, "conduction_band_at_the_level_that_one_electron_for_each_dopant_would_reach": {"slope_over_the_undoped_band's": 0.98, "with_only_the_seven_nearest_put_down_to_the_array": 0.97, "with_the_array's_own_slowing": 0.94, "weight_kept_percent": 88, "on_the_dopant_percent": 0.9, "mostly_in_its_shell": "p", "on_the_replaced_atom_when_undoped_percent": 1.8}, "scattering_potential_for_electrons_eV_ang3": 73.0, "impurity_bands_in_the_gap": [{"mean_eV": 0.74, "range_eV": [0.43, 1.36], "filled_percent": 100, "on_the_dopant_percent": 38, "on_its_neighbours_percent": 18, "can_hold_electrons": 4}, {"mean_eV": 1.16, "range_eV": [1.02, 1.36], "filled_percent": 100, "on_the_dopant_percent": 37, "on_its_neighbours_percent": 17, "can_hold_electrons": 2}], "dopant's_own_levels": [{"shell": "p", "lies": "in the gap", "mean_eV": 0.88, "range_eV": [0.43, 1.36], "filled_percent": 100, "on_the_dopant_percent": 37}], "energies_looked_at_eV": [-1.2, 6.7], "notes": ["The cell's own gap is narrower than that between these edges, since other states lie between them."]}, "LAK, a meta-GGA made for gaps and bonding": {"k_mesh": "4×4×4, shifted off Γ", "spin": "It was run without spin.", "outcome": "It gives no free carriers.", "undoped_gap_eV": 2.704, "gap_change_eV": 0.189, "conduction_edge": {"shift_eV": 0.037, "weight_kept_percent": 92, "on_the_dopant_percent": 0.9}, "valence_edge": {"shift_eV": -0.152, "weight_kept_percent": 77, "on_the_dopant_percent": 1.6, "split_between": [{"shift_eV": -0.152, "weight_percent": 77}, {"shift_eV": 1.183, "weight_percent": 16}]}, "gap_between_the_cell's_filled_and_empty_bands_at_the_k_points_run_eV": 1.559, "conduction_band_at_the_level_that_one_electron_for_each_dopant_would_reach": {"slope_over_the_undoped_band's": 0.98, "with_only_the_seven_nearest_put_down_to_the_array": 0.97, "with_the_array's_own_slowing": 0.94, "weight_kept_percent": 89, "on_the_dopant_percent": 1.0, "mostly_in_its_shell": "p", "on_the_replaced_atom_when_undoped_percent": 1.7}, "scattering_potential_for_electrons_eV_ang3": 62.0, "impurity_bands_in_the_gap": [{"mean_eV": 0.75, "range_eV": [0.45, 1.33], "filled_percent": 100, "on_the_dopant_percent": 38, "on_its_neighbours_percent": 18, "can_hold_electrons": 4}, {"mean_eV": 1.14, "range_eV": [1.01, 1.33], "filled_percent": 100, "on_the_dopant_percent": 37, "on_its_neighbours_percent": 17, "can_hold_electrons": 2}], "dopant's_own_levels": [{"shell": "p", "lies": "in the gap", "mean_eV": 0.87, "range_eV": [0.45, 1.33], "filled_percent": 100, "on_the_dopant_percent": 38}], "energies_looked_at_eV": [-1.2, 6.4], "notes": ["The cell's own gap is narrower than that between these edges, since other states lie between them."]}, "agreement": "The methods agree on the number of free carriers. At the undoped lattice the gap widens in HSE06, r²SCAN, TASK and LAK."}, "run_times": ["PBEsol relaxation of a doped cell in VASP, 6 runs (72 atoms): 280 to 503 s each on 8 vCPUs (AMD EPYC).", "r²SCAN relaxation of a doped cell in VASP, 2 runs (72 atoms): 1,277 to 3,191 s each on 32 vCPUs (AMD EPYC).", "r²SCAN stress of the doped cell in VASP (72 atoms): 1,331 s on 16 vCPUs (AMD EPYC).", "r²SCAN stress of the undoped cell in VASP (72 atoms): 1,256 s on 16 vCPUs (AMD EPYC).", "r²SCAN bands of the doped cell in VASP (72 atoms): 901 s on 32 vCPUs (AMD EPYC).", "r²SCAN bands of the undoped cell in VASP (72 atoms): 495 s on 32 vCPUs (AMD EPYC).", "TASK bands of the doped cell in VASP (72 atoms): 897 s on 32 vCPUs (AMD EPYC).", "TASK bands of the undoped cell in VASP (72 atoms): 586 s on 32 vCPUs (AMD EPYC).", "LAK bands of the doped cell in VASP (72 atoms): 716 s on 32 vCPUs (AMD EPYC).", "LAK bands of the undoped cell in VASP (72 atoms): 437 s on 32 vCPUs (AMD EPYC).", "HSE06 bands of the doped cell in VASP (72 atoms): 3,434 s on 32 vCPUs (AMD EPYC).", "HSE06 bands of the undoped cell in VASP (72 atoms): 3,300 s on 32 vCPUs (AMD EPYC)."]}